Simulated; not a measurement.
{"formula": "LiUO2(AsO4)·4H2O", "space_group": "P4/n", "property": "Seebeck coefficient against doping and temperature", "of": {"carriers": "holes"}, "method": {"name": "Boltzmann equation at a constant relaxation time, on HSE06's bands with spin–orbit coupling, as our own script fitted them to its levels and r²SCAN's", "program": "The DFT code and BoltzTraP2 26.3.1", "known_error": "In our only tests with gaps over 1 eV in r²SCAN, on three oxides and TiCoSb, whose gaps reach 2.2 eV, it fell short of all 14 measured coefficients, typically by a third. Our checks add no k-points between the lines that a note describes, so a value can occasionally be off by several times what they show, above all where many bands cross near an edge, as in a supercell."}, "notes": ["Each mass is that of one parabolic band with as many holes and the same conductivity or Seebeck coefficient.", "The values without an axis are for grains of all orientations side by side.", "While one sign of carrier conducts, the coefficient depends on how the relaxation time changes with energy, and not on its length. The second set of values has scattering in proportion to the density of states, which in doped crystals missed measurements by more, nearly always falling short, and sometimes had the wrong sign.", "Doping only moves the Fermi level in the static crystal's bands, which is crude at 10²¹ per cm³. Phonon drag and polarons are left out, and whether the crystal can be so doped or so heated isn't calculated.", "The remaining notes are on the crystal's structure and ground state.", "Where empty 5f levels set the gap, that in r²SCAN+rVV10 can be far narrower than a hybrid functional's, and we haven't tested it against measurement.", "With spin–orbit coupling a gap in r²SCAN+rVV10 is usually too narrow, so it needn't be nearer the real one than the gap without."], "caution": "Some of these results are doubtful; see the notes after them.", "values": {"net_doping_per_cm3": [1e+18, 1e+19, 1e+20, 1e+21], "seebeck_coefficient_microvolt_per_K": {"300 K": [744, 546, 347, 143], "600 K": [775, 577, 378, 174], "900 K": [802, 603, 405, 204]}, "seebeck_coefficient_with_scattering_by_density_of_states_microvolt_per_K": {"300 K": [735, 537, 340, 152], "600 K": [808, 609, 411, 217], "900 K": [872, 674, 476, 284]}, "seebeck_coefficient_by_axis_microvolt_per_K": {"a": {"300 K": [758, 560, 360, 154], "600 K": [782, 584, 385, 180], "900 K": [807, 609, 410, 210]}, "c": {"300 K": [677, 478, 278, 65], "600 K": [715, 516, 317, 107], "900 K": [735, 536, 337, 129]}}, "conductivity_over_relaxation_time_1e18_per_ohm_m_s": {"300 K": [0.0019, 0.019, 0.19, 1.6], "600 K": [0.0012, 0.012, 0.12, 1.0], "900 K": [0.00089, 0.0089, 0.088, 0.8]}, "conductivity_over_relaxation_time_by_axis_1e18_per_ohm_m_s": {"a": {"300 K": [0.0024, 0.024, 0.23, 2.1], "600 K": [0.0016, 0.016, 0.16, 1.4], "900 K": [0.0012, 0.012, 0.12, 1.1]}, "c": {"300 K": [0.00097, 0.0097, 0.092, 0.57], "600 K": [0.00036, 0.0036, 0.035, 0.26], "900 K": [0.0002, 0.002, 0.02, 0.16]}}, "fermi_level_below_the_valence_band_top_eV": {"300 K": [-0.18, -0.12, -0.06, 0.01], "600 K": [-0.4, -0.28, -0.16, -0.03], "900 K": [-0.63, -0.45, -0.27, -0.08]}, "conductivity_mass_in_electron_masses": {"300 K": [15, 15, 15, 17], "600 K": [24, 24, 24, 27], "900 K": [32, 32, 32, 35]}, "seebeck_mass_in_electron_masses": {"300 K": [7.0, 7.0, 6.9, 5.7], "600 K": [4.4, 4.4, 4.4, 3.8], "900 K": [3.6, 3.6, 3.6, 3.3]}, "highest_power_factor_over_relaxation_time_1e10_W_per_m_K2_s": {"300 K": 3.7, "600 K": 3.2, "900 K": 3.4}, "doping_at_that_power_factor_per_cm3": {"300 K": 5e+20, "600 K": 7e+20, "900 K": 1e+21}, "seebeck_coefficient_at_that_power_factor_microvolt_per_K": {"300 K": 199, "600 K": 202, "900 K": 204}, "gap_of_these_bands_eV": 4.62}, "structure": {"origin_choice": 2, "cell": {"a": 6.993, "c": 9.052}, "sites": [["Li", "2a", 0.25, 0.75, 0], ["U", "2c", 0.25, 0.25, 0.3889], ["H", "8g", 0.0807, 0.1087, 0.8918], ["H", "8g", 0.0717, 0.8376, 0.2229], ["As", "2b", 0.25, 0.75, 0.5], ["O", "2c", 0.25, 0.25, 0.1914], ["O", "2c", 0.25, 0.25, 0.5863], ["O", "8g", 0.0283, 0.8052, 0.1231], ["O", "8g", 0.0713, 0.6824, 0.6134]], "relaxed_in": "r²SCAN+rVV10", "starting_structure": "a measured one, of the deuterated compound, from the Crystallography Open Database"}, "ground_state": {"method": "r²SCAN+rVV10", "program": "dft", "energy_above_hull_meV_per_atom": 0, "magnetic_order": "none"}, "notes_on_the_results": {"notes": ["Those differ slightly, which adds to the error of any difference between the runs, and can by itself fail a check.", "The holes are so heavy that they may hop rather than move in bands, which the calculation assumes.", "The bands are r²SCAN's, corrected by a fit to HSE06's own levels at 21 k-points. Near the edges the fit misses a point that is left out of it by about 4 meV, on average.", "The bands have a gap of 4.62 eV, against a gap of 2.62 eV in r²SCAN with spin–orbit coupling. HSE06 places f bands only roughly, so these results would be unreliable if the narrow f bands of U lay near a band edge, which this calculation doesn't tell.", "Within 0.3 eV of their top, the valence bands have maxima at Z (one valley), at M (one valley, 0.09 eV lower) and at Z (one valley, 0.25 eV lower). Valleys with a barrier of under 15 meV between them count as one. Where two bands cross, the interpolation can make the crossing look like a valley.", "The sums count the calculated bands' states within 1.2 eV of the band edges, with BoltzTraP2's limit on the Fermi function's argument (fd._FD_XMAX) set to 60. For the second set, our script finds the mean squared velocity at each energy in bins of 0.005 meV, on up to eight randomly shifted k-meshes.", "BoltzTraP2 interpolated the bands from 70 k-points that symmetry leaves distinct, and misses further points near the edges by about 1 meV. The crystal's lattice planes lie up to 9.1 Å apart, so each k-point near a band edge was put on a line of 12 across the zone, at right angles to those planes. As a check, the sums were repeated with lines of half as many, and with a Fourier series that is smoother from one line to the next, each time with other random shifts. That changes the given tables of Seebeck coefficients and conductivities by 1% or less, with a coefficient's size taken as at least 86 μV/K and at most 500.", "The highest power factor is sought among the dopings of 10¹⁷ to 10²¹ per cm³ that give the coefficient the carriers' own sign, and leave the Fermi level within 0.5 eV of the gap. At 900 K it is still rising at one of those limits."]}, "run_times": {"this_property": ["r²SCAN single point (42 atoms, 36 k-points): 28 s on 4 vCPUs (AMD EPYC).", "r²SCAN single point (42 atoms, 96 k-points): 15 s on 16 vCPUs (AMD EPYC).", "r²SCAN single point with band energies, 2 runs (42 atoms, 36 k-points): 11 s (bands at 17 k-points) and 15 s (bands at 37 k-points) on 16 vCPUs (AMD EPYC).", "r²SCAN+SOC single point with band energies, 4 runs (42 atoms, 36 k-points): from 14 s (bands at 4 k-points) to 2.0 min (bands at 40 k-points) on 16 vCPUs (Intel Xeon), summing to 3.3 min.", "Gaussian-process model of a hybrid's correction to the bands, 3 runs: 1 s each on 4 vCPUs (AMD EPYC), summing to 3 s.", "HSE06+SOC single point with band energies, 2 runs (42 atoms, 8 k-points, light settings): 19 min (bands at 8 k-points) and 20 min (bands at 9 k-points) on 32 vCPUs (Intel Xeon).", "r²SCAN+SOC single point with band energies (42 atoms, 36 k-points, bands at 56 k-points): 4.6 min on 16 vCPUs (Intel Xeon).", "BoltzTraP2, band interpolation and Boltzmann transport, 3 runs (42 atoms, 22 bands): from 20 s to 25 s (both of those: 70 irreducible k-points) on 4 vCPUs (AMD EPYC), summing to 67 s.", "BoltzTraP2, band interpolation and search for valleys (42 atoms, 22 bands, 20 irreducible k-points): 3 s on 4 vCPUs (AMD EPYC).", "Together these used 23 vCPU-hours."]}}